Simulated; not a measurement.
{"series": "Al(CH3O)I* → Al(CH3O)* + I*, on the clean faces of conductors", "what_changes": "the face", "about": "These values are gathered from the members' own records, and the series may have further members that aren't given here. A pair of members is compared in the methods that have both. The methods disagree on it if two put it in opposite orders, each by more than any stated margin, and it's otherwise too close to tell if one is within that margin. Signs are counted likewise. A percentage is null where the mean size is within the margin. Agreement between methods doesn't show that they're right.", "quantities": [{"quantity": "the reaction's energy, in eV", "methods_and_checks": ["Plane-wave PAW DFT. rev-vdW-DF2 made the structures and vibrations, from starts that learned potentials proposed, and r²SCAN+rVV10, optB88-vdW and RPBE are single points on those structures. optB88-vdW is close kin to rev-vdW-DF2, so their agreement shows little, and RPBE has no dispersion, so it binds large fragments too weakly. A star marks what is adsorbed. Each fragment is alone in its cell on a clean face, where a film that grows is crowded and rough. Energies are electronic, with no zero-point energy unless they say so. Against 9 binding energies of H, O and small molecules on Ru, Rh and Ir, derived from measurements, the mean absolute error was 0.33 eV (29% of the mean size) in rev-vdW-DF2, 0.49 (43%) in r²SCAN+rVV10, 0.33 (29%) in optB88-vdW and 0.29 (25%) in RPBE. In rev-vdW-DF2, all of them were too strong. RPBE's error is mostly that of NH₃ and two alkanes, which it binds too weakly or not at all. In rev-vdW-DF2, 7 differences between them of over 0.2 eV (0.61 on average) were 25% off, and 100% had the right sign. So rev-vdW-DF2 missed our pass mark (0.2 eV and 25%, with differences under 50% off and 85% right in sign). Trends between faces are barely tested. No measured case had a halogen, a precursor or a large ligand, or was on Mo or a compound. In all 26 whole reactions that were checked against tabulated enthalpies (of metal halides, carbonyls and RuO₄), all four methods put the way from the gaseous precursor to the film too far uphill, by a mean 1.6 to 1.9 eV a molecule (47% to 57% of the mean size). Their spread doesn't show this error, and how it's shared among the steps is unknown."], "members": [{"member": "Al₃Ta(110)", "rev-vdW-DF2": 0.62, "optB88-vdW": 0.62, "RPBE": 0.65}, {"member": "D0₂₃-ZrAl₃(110)", "rev-vdW-DF2": 0.35, "r²SCAN+rVV10": 0.35, "optB88-vdW": 0.38, "RPBE": 0.39}]}, {"quantity": "the barrier, as the rise from the reactants to the highest of them, the top and the products, in eV", "methods_and_checks": ["Plane-wave PAW DFT. rev-vdW-DF2 made the structures and vibrations, from starts that learned potentials proposed, and r²SCAN+rVV10, optB88-vdW and RPBE are single points on those structures. optB88-vdW is close kin to rev-vdW-DF2, so their agreement shows little, and RPBE has no dispersion, so it binds large fragments too weakly. A star marks what is adsorbed. Each fragment is alone in its cell on a clean face, where a film that grows is crowded and rough. Energies are electronic, with no zero-point energy unless they say so. Against 15 barriers of small molecules on Ru, Rh, Ir and NiAl, derived from measurements (three are those of functionals that match molecular beams, one of them RPBE), the mean absolute error was 0.41 eV (46% of the mean size) in rev-vdW-DF2, 0.50 (55%) in r²SCAN+rVV10, 0.35 (39%) in optB88-vdW and 0.16 (18%) in RPBE. On average rev-vdW-DF2 put the 7 from the gas 0.56 eV (77%) too low, the 5 splittings on the surface 0.29 eV (31%) too low and the 3 recombinations 0.28 eV (22%) too high. In rev-vdW-DF2, 29 differences between them of over 0.2 eV (0.87 on average) were 58% off, and 86% had the right sign. So rev-vdW-DF2 missed our pass mark (0.2 eV and 25%, with differences under 50% off and 85% right in sign). RPBE met it. Trends between faces are barely tested. No measured case had a halogen, a precursor or a large ligand, or was on Mo or a silicide. In all 26 whole reactions that were checked against tabulated enthalpies (of metal halides, carbonyls and RuO₄), all four methods put the way from the gaseous precursor to the film too far uphill, by a mean 1.6 to 1.9 eV a molecule (47% to 57% of the mean size). Their spread doesn't show this error, and how it's shared among the steps is unknown."], "members": [{"member": "Al₃Ta(110)", "note": "The top moves an atom of the slab by 1.1 Å, so it doesn't simply lie on the face as that was cut. The minimum just after the top lies 0.21 eV below the products apart, so the way back from there is that much higher.", "r²SCAN+rVV10": 1.02, "optB88-vdW": 0.76, "RPBE": 0.86}, {"member": "D0₂₃-ZrAl₃(110)", "rev-vdW-DF2": 0.44, "r²SCAN+rVV10": 0.55, "optB88-vdW": 0.46, "RPBE": 0.51}]}]}